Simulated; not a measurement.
{"formula": "La8Cu2Al", "space_group": "C2/m", "property": "Bader charges", "method": {"name": "r²SCAN, with Bader's analysis of the density", "program": "our DFT code", "known_error": "In our tests on over 100 crystals, our DFT code's and VASP's mean charges of an element differed by 0.01 e in the median, and by about 0.3 e at most, in perchlorates, where our DFT code's match a calculation with all the electrons."}, "notes": ["Sites are numbered by element in the order of the structure's list, and are given only where an element's atoms differ by 0.05 e or more.", "A Bader charge is not an oxidation state: in a salt it's usually smaller, and in an alloy it also counts how the atoms share the space.", "Our own script averages the atoms' charges, and gives any maximum of the density on a bond between two like atoms of a non-metal or metalloid to those atoms.", "Electrons between the atoms, as in an electride, count as an atom's unless the density has a maximum there."], "caution": "The crystal's structure or ground state is in some doubt; see the notes after the results.", "structure": {"cell": {"a": 18.598, "b": 5.163, "c": 7.515, "beta": 112.53}, "sites": [["La", "4i", 0.088, 0, 0.4709], ["La", "4i", 0.1775, 0, 0.9975], ["La", "4i", 0.3105, 0, 0.6735], ["La", "4i", 0.4718, 0, 0.2304], ["Cu", "4i", 0.325, 0, 0.3024], ["Al", "2a", 0, 0, 0]], "relaxed_in": "r²SCAN", "starting_structure": "a calculated one from the Alexandria database"}, "values": {"mean_charges_e": {"La": 0.64, "Cu": -1.68, "Al": -1.76}, "charges_of_unlike_sites_e": {"La1": 0.41, "La2": 0.78, "La3": 0.66, "La4": 0.7}, "mean_basin_volumes_Å3": {"La": 29.9, "Cu": 28.8, "Al": 36.8}}, "ground_state": {"method": "r²SCAN", "program": "our DFT code", "energy_above_hull_meV_per_atom": 24, "magnetic_order": "none"}, "notes_on_the_results": {"notes": ["The remaining notes are on the crystal's structure and ground state.", "The crystal's relaxation moved far from the starting structure."]}, "run_times": {"this_property": ["Our DFT code, r²SCAN single point with Bader charges (11 atoms, 300 k-points): 22 s on 16 vCPUs (AMD EPYC)."]}}